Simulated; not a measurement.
{"formula": "SrAg3In", "space_group": "Cm", "property": "relaxed structure and formation energy", "method": {"name": "r²SCAN", "program": "dft", "known_error": "On alloys and other crystals with few anions or none in our tests, it missed measured formation enthalpies by 0.05 eV per atom and volumes by 1.5% on average. Its competing phases and elements may have used any of our builds. Put on one zero, their energies agreed within 0.13 meV per atom in nine of ten, but about one magnetic run in fifty ended in another state."}, "notes": ["A learned potential took the relaxation's first steps, and DFT finished it. No distortion of lower symmetry was looked for, except any that an order of spins or orbitals brings, so the crystal may be unstable against one.", "The hull is built from a list of measured and predicted phases of these elements, in the same method. Most of those were relaxed by a learned potential and then loosely by DFT, which in a few left the potential's cell as it was.", "In our tests the cohesive energies of 22 transition metals missed by 0.4 eV per atom on average, and a compound carries its elements' errors in proportion.", "The states at the Fermi level are averaged over about 0.1 eV.", "A label such as Ag1 counts that element's sites, in the structure's order.", "The formation energy is relative to fcc Sr (ferromagnetic in r²SCAN, unlike the real metal; the moments lower that metal by about 8 meV per Sr atom), fcc Ag and tetragonal In.", "Our list of phases has no other structure of this formula, so none was compared."], "values": {"formation_energy_eV_per_atom": -0.229, "energy_above_hull_meV_per_atom": 66, "cohesive_energy_eV_per_atom": 2.79, "band_gap_eV": 0.0, "states_at_fermi_level_per_eV_per_atom": 0.38, "unenhanced_sommerfeld_coefficient_mJ_per_K2_per_mol_of_atoms": 0.89, "density_g_per_cm3": 7.17, "volume_Å3_per_atom": 24.36, "magnetic_order": "none", "dimensions_of_bonding": 3, "is_polar": true, "nearest_neighbours_Å": {"Ag–Ag": 2.77, "Ag–In": 2.77, "Sr–Ag": 3.25}, "neighbours": {"Sr": "10 Ag at 3.25 to 3.96 Å and 5 In (1 at 3.59, 2 at 3.62 and 2 at 3.95 Å)", "Ag1": "2 In at 2.79 and 2.80 Å, 4 Ag (2 at 2.80 and 2 at 2.97 Å) and 4 Sr (3 at 3.36 and 1 at 3.96 Å)", "Ag2": "4 Ag (1 at 2.77, 1 at 2.79 and 2 at 2.80 Å), 1 In at 2.77 Å and 3 Sr (2 at 3.50 and 1 at 3.59 Å)", "Ag3": "4 Ag (1 at 2.77, 1 at 2.79 and 2 at 2.97 Å), 2 In at 2.82 Å and 3 Sr (1 at 3.25 and 2 at 3.36 Å)", "In": "5 Ag at 2.77 to 2.82 Å and 3 Sr (1 at 3.59 and 2 at 3.62 Å)"}, "lowest_mixture_of_other_formulas": [{"formula": "SrAg5", "space_group": "P6/mmm", "share_of_atoms": 0.6, "formation_energy_eV_per_atom": -0.181, "structure_is_from": "the Materials Project"}, {"formula": "SrIn2", "space_group": "P6_3/mmc", "share_of_atoms": 0.3, "formation_energy_eV_per_atom": -0.621, "structure_is_from": "the Materials Project"}, {"formula": "Ag", "share_of_atoms": 0.1}], "energy_above_that_mixture_meV_per_atom": 66}, "structure": {"cell": {"a": 11.273, "b": 4.779, "c": 5.207, "beta": 119.72}, "sites": [["Sr", "2a", 0, 0, 0], ["Ag", "2a", 0.2605, 0, 0.6982], ["Ag", "2a", 0.6385, 0, 0.7318], ["Ag", "2a", 0.738, 0, 0.3371], ["In", "2a", 0.3636, 0, 0.3076]], "relaxed_in": "r²SCAN", "before_relaxation": {"source": "a calculated one from the Alexandria database", "space_group": "Cm", "cell": {"a": 10.962, "b": 4.86, "c": 5.327, "beta": 118.65}, "sites": [["Sr", "2a", 0, 0, 0], ["Ag", "2a", 0.2601, 0, 0.6999], ["Ag", "2a", 0.6418, 0, 0.7604], ["Ag", "2a", 0.7357, 0, 0.3502], ["In", "2a", 0.3677, 0, 0.3059]]}}, "notes_on_the_results": {"notes": ["No lower state came from starting with parallel spins."]}, "run_times": {"relaxation_and_ground_state": ["The learned potential PET-MAD, first guess at the structure, which DFT may not use (5 atoms): 16 s on 4 vCPUs (Intel Xeon).", "r²SCAN single point, 5 runs (5 atoms): from 10 s (75 k-points, spin-polarised) to 30 s (768 k-points) on 4 vCPUs (AMD EPYC), summing to 89 s.", "r²SCAN relaxation (5 atoms, 336 k-points, 5 steps): 12 s on 16 vCPUs (AMD EPYC).", "r²SCAN single point with band energies (5 atoms, 384 k-points, bands at 516 k-points): 22 s on 16 vCPUs (AMD EPYC).", "Together these used 16 vCPU-minutes."]}}